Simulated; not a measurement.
{"formula": "La4FeSb2Se10", "space_group": "Pbcm", "property": "altermagnetism and spin splitting", "method": {"name": "r²SCAN+rVV10", "program": "dft", "known_error": "Its classing of a given order agreed with a second analysis for all 137 antiferromagnets in our tests, so it is as sure as the calculated order and structure."}, "notes": ["In the calculated order, spins are opposed in all of the Fe–Fe pairs at 5.51 Å and in none at 6.93 Å. The real crystal's pattern can be another.", "The values leave out spin–orbit coupling.", "The remaining notes are on the crystal's structure and ground state.", "Without a U, the gap in r²SCAN+rVV10 of a compound with moments on an open d shell can be several times too narrow.", "r²SCAN+rVV10 can choose the wrong magnetic order, or give one to a crystal that really has none."], "caution": "The crystal's structure or ground state is in some doubt; see the notes after the results.", "structure": {"cell": {"a": 15.621, "b": 7.931, "c": 13.853}, "sites": [["La", "4c", 0.1245, 0.25, 0], ["La", "4c", 0.6253, 0.25, 0], ["La", "4d", 0.1891, 0.6245, 0.25], ["La", "4d", 0.4348, 0.3699, 0.25], ["Fe", "4c", 0.3777, 0.25, 0], ["Sb", "4d", 0.0343, 0.9519, 0.25], ["Sb", "4d", 0.2841, 0.048, 0.25], ["Se", "4d", 0.1258, 0.2404, 0.25], ["Se", "4d", 0.3745, 0.7575, 0.25], ["Se", "8e", 0.045, 0.5806, 0.1016], ["Se", "8e", 0.2065, 0.5874, 0.602], ["Se", "8e", 0.2895, 0.077, 0.6023], ["Se", "8e", 0.4642, 0.0814, 0.1055]], "relaxed_in": "r²SCAN+rVV10", "starting_structure": "a measured one from the Crystallography Open Database"}, "values": {"is_altermagnet": false, "largest_spin_moment_within_a_sphere_μB": 3.24, "best_other_order_less_best_altermagnet_meV_per_magnetic_atom": -15}, "ground_state": {"method": "r²SCAN+rVV10", "program": "dft", "energy_above_hull_meV_per_atom": 5, "magnetic_order": "antiferromagnetic"}, "notes_on_the_results": {"notes": ["It isn't an altermagnet, since an inversion takes one spin's atoms to the other's, which makes the two spins' bands the same at every k-point. Of the orders that were searched, the best altermagnet lies 15 meV per Fe higher. That compares the best order of each sort on the structure and k-points of the search's rougher runs, and so leaves out what each gains by relaxing.", "The remaining notes are on the crystal's structure and ground state.", "The ground state's band edges weren't searched for again with spin–orbit coupling, so its gap with that may be too wide."]}}